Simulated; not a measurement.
{"formula": "MnCO3", "space_group": "R-3c", "property": "relaxed structure and ground state", "method": {"name": "r²SCAN+rVV10", "program": "dft", "in_general": "The crystal is relaxed with density functional theory in a plane-wave PAW code, using r²SCAN+rVV10, with spin. That is r²SCAN, a meta-GGA functional, with the nonlocal rVV10 term for dispersion forces. DFT starts from a learned potential's guess (PET-MAD or PET-OMat) where that lies near the starting structure, and from the starting structure too where the guess goes far. A few collinear magnetic orders are tried wherever a moment survives, and the relaxation keeps the starting symmetry unless such an order lowers it. All this is at 0 K, for perfectly ordered crystals, without zero-point energy, spin–orbit coupling or a Hubbard U."}, "structure": {"cell": {"a": 4.762, "c": 15.438}, "sites": [["Mn", "6b", 0, 0, 0], ["C", "6a", 0, 0, 0.25], ["O", "18e", 0.2701, 0, 0.25]], "relaxed_in": "r²SCAN+rVV10", "starting_structure": "a measured one from the Crystallography Open Database", "before_relaxation": {"space_group": "R-3c", "cell": {"a": 4.773, "c": 15.642}, "sites": [["Mn", "6b", 0, 0, 0], ["C", "6a", 0, 0, 0.25], ["O", "18e", 0.2695, 0, 0.25]]}}, "values": {"volume_Å3_per_atom": 10.11, "density_g_per_cm3": 3.78, "formation_energy_eV_per_atom": -1.782, "cohesive_energy_eV_per_atom": 5.73, "band_gap_eV": 3.37, "least_direct_gap_eV": 3.41, "magnetic_order": "antiferromagnetic", "net_spin_moment_μB_per_formula_unit": 0.0, "largest_atomic_spin_moment_μB": 4.25}, "measured": ["Measured at an unlisted temperature: a = 4.773 Å and c = 15.642 Å (Maslen et al., Acta Crystallographica B, 1995; COD 2101387). The relaxed volume is 1.8% smaller. In the measured cell, the relaxed fractional coordinates put every atom within 0.01 Å of its measured place."], "notes_on_the_results": {"notes": ["Relaxed MnCO₃: space group R-3c, 10 atoms in the primitive cell, 10.11 Å³ per atom, 3.78 g/cm³", "Neighbours: Mn has 6 O at 2.18 Å [MnO₆ octahedron]. C has 3 O at 1.29 Å. O has 1 C at 1.29 Å and 2 Mn at 2.18 Å. The shortest Mn–Mn distance is 3.77 Å.", "Formation energy: −1.782 eV per atom, from antiferromagnetic δ-Mn (space group Im-3m, lower in r²SCAN+rVV10 than its usual form), graphite (space group P6_3/mmc) and O₂ molecules.", "Cohesive energy: 5.73 eV per atom, from free atoms. The elements' own are Mn 3.46, C 7.71, O 2.85.", "Magnetism: antiferromagnetic, with no net moment. Spins are opposed in all of the Mn–Mn pairs at 3.77 Å and in none at 4.76 Å. The spins form alternating (001) layers, 2.6 Å apart. The moments within atomic spheres, whose radii are about 0.4 of each atom's shortest bond and so grow with it, are Mn ±4.25 μB.", "This is the lowest state found from six collinear starts. On the structure relaxed from parallel spins, rougher runs with fewer k-points give the states these energies in meV per Mn, by the share of Mn–Mn pairs that are opposed: this order (all at 3.77 Å and none at 4.76 Å), −23; 2/3 at 3.77 Å and 2/3 at 4.76 Å, −15.7; half at 3.77 Å and 2/3 at 4.76 Å, −13.9; 1/3 at 3.77 Å and 2/3 at 4.76 Å, −11.9; parallel, 0. With the full k-points, and relaxed only where that promised a gain, this state lies 23 meV per Mn below parallel spins. Relaxing this order promised next to no gain, so its structure is the one to which the parallel start relaxed. The list leaves out further states, from −11.5 up.", "Band gap (r²SCAN+rVV10): 3.37 eV, indirect, from the zone-boundary point k = (0.5, 0, 0.5) to the zone-boundary point k = (0, 0, 1.5). The least direct gap is 3.41 eV, at the zone-boundary point k = (0, 0, 1.5). Here k is in the reciprocal axes of the conventional cell."]}, "run_times": {"this_calculation": ["r²SCAN+rVV10 single point, 8 runs (spin-polarised): from 13 s (10 atoms, 4×4×4 k-mesh, light settings) to 30 s (10 atoms, 432 k-points) on 4 vCPUs, summing to 2.9 min.", "r²SCAN+rVV10 single point (10 atoms, 432 k-points, spin-polarised): 5 s on 16 vCPUs (AMD EPYC).", "r²SCAN+rVV10 relaxation (10 atoms, 108 k-points, spin-polarised, 5 steps): 21 s on 16 vCPUs (Intel Xeon).", "r²SCAN+rVV10 single point with band energies, 2 runs (10 atoms, 432 k-points, spin-polarised): 11 s (bands at 51 k-points) and 18 s (bands at 140 k-points) on 16 vCPUs.", "Together these used 26 vCPU-minutes."]}}